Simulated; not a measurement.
{"formula": "NiRhCu6", "space_group": "Amm2", "property": "plasma frequency and Fermi velocity", "method": {"name": "r²SCAN", "program": "The DFT code and BoltzTraP2 26.3.1", "known_error": "In our tests on 28 metals, its plasma frequencies missed the measured ones by 13% in the median and were mostly too high, most of all in the magnets Fe and FeSn, at 1.7 and 2.6 times the measured."}, "notes": ["BoltzTraP2 interpolated the bands from 932 irreducible k-points. The sums over the Fermi surface are at 300 K, without spin–orbit coupling. The plasma frequency is Drude's, unscreened. All electrons are taken to have one mean free path λ, which isn't calculated. Correlations that make electrons heavier are left out."], "values": {"plasma_frequency_eV": 4.03, "rms_fermi_velocity_1e5_m_per_s": 3.86, "resistivity_times_mean_free_path_1e-16_ohm_m2": 12.9, "lowest_plasma_frequency_eV": 3.2, "highest_plasma_frequency_eV": 4.56, "resistivity_times_mean_free_path_along_best_axis_1e-16_ohm_m2": 10.9, "resistivity_times_mean_free_path_along_worst_axis_1e-16_ohm_m2": 16.7}, "structure": {"cell": {"a": 4.172, "b": 5.132, "c": 8.737}, "sites": [["Ni", "2a", 0, 0, 0], ["Rh", "2b", 0.5, 0, 0.1622], ["Cu", "2a", 0, 0, 0.4961], ["Cu", "2b", 0.5, 0, 0.665], ["Cu", "4d", 0, 0.2461, 0.7493], ["Cu", "4e", 0.5, 0.2486, 0.9139]], "relaxed_in": "r²SCAN", "starting_structure": "a calculated one from the Alexandria database"}, "ground_state": {"method": "r²SCAN", "program": "dft", "energy_above_hull_meV_per_atom": 35, "magnetic_order": "none"}, "notes_on_the_results": {"notes": ["The plasma frequency is 4.56 eV along c, 4.22 along b and 3.20 along a, with a root mean square of 4.03. On their own k-mesh, these sums have 0.49 states per eV and atom at the Fermi level.", "The resistivity times λ is 10.9 × 10⁻¹⁶ Ω m² along c, 12.3 along b and 16.7 along a, with a harmonic mean of 12.9."]}, "run_times": {"this_property": ["r²SCAN single point with band energies (8 atoms, 504 k-points, bands at 138 k-points): 22 s on 4 vCPUs (AMD EPYC).", "r²SCAN single point with band energies, 4 runs (8 atoms, 504 k-points): from 19 s (bands at 360 k-points) to 29 s (bands at 932 k-points) on 16 vCPUs (AMD EPYC), summing to 86 s.", "BoltzTraP2, band interpolation and Boltzmann transport, 3 runs (8 atoms, 7 bands): from 6 s (138 irreducible k-points) to 10 s (932 irreducible k-points) on 4 vCPUs (AMD EPYC), summing to 23 s.", "Together these used 26 vCPU-minutes."]}}